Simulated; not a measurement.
{"formula": "La2Ni3GaSn4", "space_group": "P-4m2", "property": "Mössbauer parameters", "of": {"nucleus": "119Sn"}, "method": {"name": "r²SCAN", "program": "dft", "known_error": "In our tests its isomer shifts missed 27 measured ones by 0.12 mm/s on average, and its splittings were typically a quarter off, and too large for tin(II)."}, "notes": ["The parameters are for atoms at rest. Velocities are for the γ ray of 23.87 keV. The splitting has the sign of eQVzz, for the excited level's tabulated quadrupole moment Q of −132 mb (Stone, IAEA, INDC(NDS)-0833, 2021). A site's number counts its element's sites in the structure's order.", "The isomer shift is against CaSnO₃ or SnO₂, from the density at the nucleus by a straight line that is fitted to the measured shifts of 27 sites. How well it ranks similar crystals hasn't been tested.", "Spin–orbit coupling is left out, which can move the gradients at and beside Sn. In our tests it moved some heavy elements' by next to nothing, and Bi's in Bi₂Se₃ by over half."], "structure": {"cell": {"a": 4.471, "c": 10.508}, "sites": [["La", "2g", 0, 0.5, 0.2503], ["Ni", "1a", 0, 0, 0], ["Ni", "2g", 0, 0.5, 0.6208], ["Ga", "1b", 0.5, 0.5, 0], ["Sn", "1c", 0.5, 0.5, 0.5], ["Sn", "1d", 0, 0, 0.5], ["Sn", "2g", 0, 0.5, 0.8595]], "relaxed_in": "r²SCAN", "starting_structure": "a calculated one from the Alexandria database"}, "values": {"sites": {"Sn1": {"isomer_shift_mm_per_s": 1.68, "quadrupole_splitting_mm_per_s": 1.13, "Vzz_1e21_V_per_m2": -13.6, "asymmetry": 0, "Vzz_axis": "along c"}, "Sn2": {"isomer_shift_mm_per_s": 1.7, "quadrupole_splitting_mm_per_s": 1.15, "Vzz_1e21_V_per_m2": -13.8, "asymmetry": 0, "Vzz_axis": "along c"}, "Sn3": {"isomer_shift_mm_per_s": 1.76, "quadrupole_splitting_mm_per_s": -0.85, "Vzz_1e21_V_per_m2": 9.82, "asymmetry": 0.5, "Vzz_axis": "at right angles to c"}}, "mean_isomer_shift_mm_per_s": 1.73}, "ground_state": {"method": "r²SCAN", "program": "dft", "energy_above_hull_meV_per_atom": 73, "magnetic_order": "none"}, "notes_on_the_results": {"notes": ["By Löwdin's projections, Sn1's valence shell holds 1.38 s and 2.92 p electrons, of which the p orbital along the axis of Vzz holds 1.11 electrons, and the two across it 0.91 each on average; Sn2's valence shell holds 1.38 s and 2.91 p electrons, of which the p orbital along the axis of Vzz holds 1.11 electrons, and the two across it 0.90 each on average; Sn3's valence shell holds 1.30 s and 2.93 p electrons, of which the p orbital along the axis of Vzz holds 0.86 electrons, and the two across it 1.03 each on average. These counts move charge from anions to cations, so they compare only between sites with like neighbours, and to about 0.03 electron. In our tests such counts followed large changes of a gradient, but not always those of about 10%. In a few test crystals an s electron was worth about +3.6 mm/s of shift, and a p electron −0.4."]}, "run_times": {"this_property": ["r²SCAN single point with electric field gradients (10 atoms, 1,960 k-points): 38 s on 16 vCPUs (AMD EPYC).", "r²SCAN single point with electric field gradients (10 atoms, 864 k-points): 66 s on 4 vCPUs (AMD EPYC).", "r²SCAN single point (10 atoms, 432 k-points): 57 s on 4 vCPUs (AMD EPYC).", "Together these used 18 vCPU-minutes."]}}